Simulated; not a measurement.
{"formula": "Ba5SrMg4", "space_group": "P4/mmm", "property": "electric field gradients and quadrupole couplings", "method": {"name": "r²SCAN", "program": "dft", "known_error": "In our tests on 74 crystals, 83 quadrupole couplings of various elements lay typically 10% from the measured ones, and within 25% four times in five, though small ones can be far off."}, "notes": ["The gradients are for atoms at rest. Vzz is the tensor's principal value of largest size. A coupling is the size of eQVzz/h, for the isotope's tabulated quadrupole moment Q (Stone, IAEA, INDC(NDS)-0833, 2021). A site's number counts its element's sites in the structure's order."], "caution": "Some of these results are doubtful; see the notes after them.", "values": {"sites": {"Ba1": {"Vzz_1e21_V_per_m2": -0.06, "asymmetry": 0.0, "isotope": "137Ba", "quadrupole_coupling_size_MHz": 0.356, "highest_NQR_line_MHz": 0.178}, "Ba2": {"Vzz_1e21_V_per_m2": -0.34, "asymmetry": 0.0, "isotope": "137Ba", "quadrupole_coupling_size_MHz": 1.92, "highest_NQR_line_MHz": 0.958}, "Ba3": {"Vzz_1e21_V_per_m2": -0.88, "asymmetry": 0.0, "isotope": "137Ba", "quadrupole_coupling_size_MHz": 5.04, "highest_NQR_line_MHz": 2.52}, "Sr": {"Vzz_1e21_V_per_m2": 0.32, "asymmetry": 0.0, "isotope": "87Sr", "quadrupole_coupling_size_MHz": 2.37, "highest_NQR_line_MHz": 0.394}, "Mg1": {"Vzz_1e21_V_per_m2": -0.09, "asymmetry": 0.0, "Vzz_axis": "along c", "isotope": "25Mg", "quadrupole_coupling_size_MHz": 0.418, "highest_NQR_line_MHz": 0.125}, "Mg2": {"Vzz_1e21_V_per_m2": 0.13, "asymmetry": 0.0, "Vzz_axis": "along c", "isotope": "25Mg", "quadrupole_coupling_size_MHz": 0.646, "highest_NQR_line_MHz": 0.194}}}, "structure": {"cell": {"a": 4.375, "c": 24.042}, "sites": [["Ba", "1a", 0, 0, 0], ["Ba", "2g", 0, 0, 0.1835], ["Ba", "2g", 0, 0, 0.3641], ["Sr", "1d", 0.5, 0.5, 0.5], ["Mg", "2h", 0.5, 0.5, 0.0907], ["Mg", "2h", 0.5, 0.5, 0.2752]], "relaxed_in": "r²SCAN", "starting_structure": "a calculated one from the Alexandria database"}, "ground_state": {"method": "r²SCAN", "program": "dft", "energy_above_hull_meV_per_atom": 27, "magnetic_order": "none"}, "notes_on_the_results": {"notes": ["At Ba1, Ba2, Ba3 and Sr, a coarser mesh of k-points may change the gradient by up to a quarter, or by 0.04 × 10²¹ V/m² where it is small."]}, "run_times": {"this_property": ["r²SCAN single point with electric field gradients, 2 runs (10 atoms): 11 s (484 k-points) and 15 s (900 k-points) on 16 vCPUs (AMD EPYC)."]}}